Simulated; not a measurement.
{"formula": "Ni4Pd4Cu5", "space_group": "I4/m", "property": "orbital make-up of the electronic states", "method": {"name": "r²SCAN, with Löwdin's projections of the states", "program": "our DFT code", "known_error": "In our tests on 61 crystals, our DFT code and VASP agreed within 0.05 eV on a centre and 1 point on a share nine times in ten, but another choice of orbitals often changes a share by 10 to 60% of itself, and typically moves a centre by 0.1 eV, or by 0.3 for an early metal's d and 0.7 for a metal's p."}, "notes": ["Our DFT code projects the states on free atoms' orbitals, made orthogonal by Löwdin's method, and our own script averages over energy, so counts and shares are approximate.", "A shell's centre is the mean energy of the middle 80% of its filled states, over all its element's atoms, and its marks are the means around their 10% and 90% points. Its count includes its share of the bonds, so a formally empty shell has one too.", "Energies are from the Fermi level, and states are counted down to −12 eV. A shell may have gaps between its marks, so its centre is a mean and needn't be a level. Weight in a distant band can pull a mark far out, and the centre too.", "Densities of states are of both spins, and are converged to about 5%, except beside narrow peaks and in dips. Those at the Fermi level are averaged over about 0.1 eV, so beside a steep edge they take in its tail.", "The rest of the states lies in shells that aren't named, such as most elements' outer s, or in no orbital, as between the atoms. Most metals' empty p shells aren't projected on, so their neighbours' counts and shares take in part of that weight.", "The remaining notes are on the crystal's structure and ground state.", "r²SCAN can give a metal moments that are too large, or that the real one lacks, and can choose the wrong order."], "values": {"filled_shells": {"Ni 3d": {"electrons_per_atom": 8.8, "centre_eV": -2.0, "lower_mark_eV": -4.0, "upper_mark_eV": -0.6}, "Pd 4d": {"electrons_per_atom": 9.4, "centre_eV": -3.11, "lower_mark_eV": -5.0, "upper_mark_eV": -0.9}, "Cu 3d": {"electrons_per_atom": 9.8, "centre_eV": -2.55, "lower_mark_eV": -4.3, "upper_mark_eV": -1.2}}, "states_at_the_fermi_level_per_eV_per_atom": 0.7, "mean_states_per_eV_per_atom_in_ranges_from_the_fermi_level": {"−1.5 to 0 eV": 1.65, "−0.3 to 0 eV": 0.78, "0 to 0.3 eV": 0.76, "0 to 1.5 eV": 0.42}, "shares_at_the_fermi_level_percent": {"Ni 3d": 57, "Pd 4d": 19, "Cu 3d": 9, "the rest": 15}, "states_at_the_fermi_level_per_eV_per_atom_of_its_element": {"Ni 3d": 1.31, "Pd 4d": 0.42, "Cu 3d": 0.16}}, "structure": {"cell": {"a": 9.345, "c": 3.676}, "sites": [["Ni", "8h", 0.0761, 0.3949, 0], ["Pd", "8h", 0.1464, 0.7677, 0], ["Cu", "2a", 0, 0, 0], ["Cu", "8h", 0.3086, 0.5403, 0]], "relaxed_in": "r²SCAN", "starting_structure": "a calculated one from the Alexandria database"}, "ground_state": {"method": "r²SCAN", "program": "our DFT code", "energy_above_hull_meV_per_atom": 65, "magnetic_order": "ferromagnetic"}, "notes_on_the_results": {"notes": ["Within 1.5 eV of the Fermi level the density of states, per eV and atom and averaged over about 0.1 eV, is highest (2.48) at −1.40 eV. Within 1.5 eV of the Fermi level it is lowest (0.28) at the upper end of that range."]}, "run_times": {"this_property": ["Our DFT code, r²SCAN single point with density of states (13 atoms, 10×10×10 k-mesh, 19×19×19 k-mesh for the density of states, spin-polarised): 7.3 min on 16 vCPUs (Intel Xeon)."]}}